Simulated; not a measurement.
{"formula": "CuAlSeS", "space_group": "I2_12_12_1", "property": "point defect", "of": {"defect": "Yb on Cu's site"}, "method": {"name": "HSE06 supercell at one k-point, with the atoms held where r²SCAN left them after a search in PBEsol, and corrected for its size", "program": "VASP 6.6.1, with our DFT code for the band gap and the permittivities, and pydefect 0.10.1 for the correction", "known_error": "Levels of a 4f shell weren't checked against measurement, but in r²SCAN Eu's lay 1.1 and 2.9 eV nearer the valence band, in two crystals, than an empirical model of spectra puts them."}, "notes": ["Charges from +2 to −1 were calculated, in a supercell of 48 atoms whose images lie 10.2 Å apart. There, at one mean-value k-point, away from Γ, VASP relaxed 13 defect structures with PBEsol, and then, with r²SCAN, the best at each charge that the defect held. A relaxation stops, often at its first step in the second functional, once it is predicted to gain under 4 meV more in the first or 8 meV in the second, and that gain is counted. One that runs out of steps may have up to 50 meV left. The size correction (after Kumagai and Oba) uses a static permittivity of 8.3 to 8.6 by axis.", "Only the nearest neighbours are listed, so longer bonds may be left out.", "The remaining notes are on the crystal's structure and ground state.", "r²SCAN puts Cu's and Ag's filled d levels too high, so such a compound's gap is typically 0.6 to 1.1 eV too narrow, and can close."], "caution": "Some of these results are doubtful; see the notes after them.", "structure": {"cell": {"a": 5.447, "b": 5.436, "c": 10.765}, "sites": [["Cu", "4c", 0, 0.25, 0.1395], ["Al", "4c", 0, 0.25, 0.6297], ["Se", "4b", 0.25, 0.4978, 0], ["S", "4a", 0.2614, 0, 0.25]], "relaxed_in": "r²SCAN", "starting_structure": "a calculated one from the Materials Project"}, "values": {"host_band_gap_eV": 2.62, "stable_charges": [1, -1], "transition_levels": [{"charges": "+1/-1", "above_valence_band_eV": 2.32, "below_conduction_band_eV": 0.3}]}, "ground_state": {"method": "r²SCAN", "program": "our DFT code", "energy_above_hull_meV_per_atom": 9, "magnetic_order": "none"}, "notes_on_the_results": {"notes": ["VASP then ran HSE06 on three of the defect's structures and on the perfect cell, with the atoms held. Those are the states that were stable in r²SCAN or might become so, with any other spin that lay lowest in PBEsol but that neither of the two could hold, and the hybrid hasn't tested any other charge. The valence-band top is the perfect cell's highest level, moved by r²SCAN's step from its k-point to the true top, and the gap of 2.6 eV is HSE06's by our DFT code.", "As the Fermi level rises through the gap, the defect's charge goes from +1 to −1. (+1/−1) lies 2.32 eV above the valence-band top and 0.30 eV below the conduction-band bottom. It takes more than one electron at once (negative U), and there the charge 0 lies 0.11 eV higher.", "Counting from the valence-band top, the study from r²SCAN's energies, in the same gap, has (+1/−1) at 2.32 eV.", "At a charge of +1, it has 2 S at 2.60 to 2.64 Å and 2 Se at 2.71 Å, where Cu had 2 S at 2.30 Å and 2 Se at 2.43 Å. At a charge of −1, it has 2 S at 2.60 Å, 2 Se at 2.74 to 2.84 Å and 2 Al at 3.02 to 3.12 Å, where Cu had 2 S at 2.30 Å and 2 Se at 2.43 Å, and lies 0.5 Å off the site.", "Where Yb has a partly filled d or f shell, its levels are less sure, since its structures and spins come from semilocal functionals, and a hybrid too can misplace such a shell. Spin–orbit coupling is left out, though it is strong in the f shell of Yb. Not every starting structure settled in the search for a distortion that traps an electron at a charge of +1, so a lower state at a charge of 0 may have been missed.", "HSE06 often makes so wide a gap too narrow, by a few tenths of an eV or, in the widest, by over 2 eV, so levels may lie further from one edge or both than is given, and one just inside the true gap may be missed."]}, "run_times": {"this_property": ["Our DFT code, r²SCAN single point (8 atoms, 72 k-points): 6 s on 4 vCPUs (AMD EPYC 9R45).", "Our DFT code, HSE06 single point with band energies (8 atoms, 75 k-points, bands at 3 k-points): 55 s on 16 vCPUs (AMD EPYC).", "Our DFT code, r²SCAN single point with band energies (8 atoms, 128 k-points, bands at 4 k-points): 11 s on 4 vCPUs (AMD EPYC).", "Our DFT code, r²SCAN DFPT Γ-point phonons, permittivity and Born charges with their ground state (8 atoms, 96 k-points, further k-points of its own for the field's response): 32 s on 16 vCPUs (AMD EPYC).", "pydefect, finite-size charge corrections, 14 runs: 1 to 3 s each on 4 vCPUs, summing to 28 s.", "Its runs, timed or not, include those on the perfect crystal, and the semilocal search for the defect's structures."]}}